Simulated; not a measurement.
{"material": "amorphous Ge₃₁In₁₈S₄₁Te₁₀", "nominal_atomic_percent": {"Ge": 31.0, "In": 18.0, "S": 41.0, "Te": 10.0}, "how_its_cells_were_made": "A learned potential (a NEP) cooled 6 melts of about 100 atoms (starting temperature 1200 K) at 0.7 K/ps, under 0.3 GPa, and another, PET-MAD, annealed them. VASP, in r²SCAN+rVV10 without spin, then relaxed each glass's atoms and volume at 0 K. The melts were cooled under a load, which was chosen to bring six trial glasses near their measured densities. So fast a quench leaves more disorder than a real glass has, and the composition may really crystallise or unmix.", "cell": "Number 1 of 6. One cell's values scatter about the glass's.", "atoms_in_the_cell": {"Ge": 31, "In": 18, "S": 41, "Te": 10}, "structure": {"method": "A learned potential's quench, last relaxed in r²SCAN+rVV10 by our DFT code.", "cubic_cell_side_angstrom": 13.61, "positions_angstrom": {"Ge": [[2.2, 8.76, 13.14], [8.37, 2.87, 0.74], [7.47, 7.36, 10.7], [11.86, 8.17, 2.58], [4.15, 4.64, 0.89], [10.73, 12.52, 10.66], [6.58, 7.23, 6.75], [10.67, 13.11, 8.33], [8.19, 0.61, 13.06], [9.52, 9.19, 2.06], [1.18, 12.71, 8.73], [6.53, 2.33, 5.88], [5.94, 0.81, 1.17], [11.98, 5.75, 13.2], [8.24, 5.46, 0.53], [4.6, 12.16, 11.51], [0.72, 5.07, 12.54], [0.69, 11.8, 12.15], [10.21, 4.27, 11.8], [4.81, 0.18, 8.86], [2.82, 6.24, 13.11], [2.19, 7.15, 9.72], [0.86, 3.04, 2.94], [8.69, 1.83, 9.92], [0.38, 4.12, 5.11], [0.79, 6.55, 5.11], [11.2, 11.37, 4.57], [12.11, 11.52, 2.12], [3.41, 3.42, 3.01], [1.32, 7.59, 7.36], [5.17, 4.11, 4.68]], "In": [[6.5, 6.17, 3.6], [13.24, 2.71, 9.77], [8.59, 4.11, 8.53], [13.39, 10.72, 7.72], [8.39, 10.09, 8.3], [1.15, 9.65, 4.17], [10.07, 9.51, 12.25], [10.6, 4.69, 3.08], [4.8, 10.82, 5.9], [10.58, 2.08, 5.87], [7.48, 0.07, 4.53], [5.09, 10.46, 2.1], [4.18, 3.91, 8.68], [1.41, 0.84, 6.59], [11.95, 7.09, 10.08], [3.04, 1.95, 12.13], [1.96, 13.35, 2.27], [8.22, 9.61, 4.39]], "S": [[3.11, 1.86, 9.61], [10.79, 11.15, 7.33], [12.51, 7.92, 4.76], [0.92, 3.29, 7.11], [10.24, 11.06, 0.89], [13.45, 9.62, 1.78], [0.32, 13.56, 10.62], [7.1, 2.28, 2.6], [7.61, 11.53, 5.89], [5.85, 8.74, 3.85], [3.23, 11.93, 9.35], [12.06, 1.06, 7.57], [11.71, 4.3, 5.33], [2.06, 9.58, 6.69], [4.99, 3.2, 13.0], [12.79, 8.23, 8.03], [2.21, 7.38, 3.65], [6.96, 1.39, 11.22], [6.62, 12.43, 2.43], [0.65, 0.99, 4.08], [9.64, 8.21, 10.06], [12.09, 10.86, 11.22], [3.97, 1.24, 2.51], [13.41, 11.61, 5.23], [7.06, 6.03, 8.74], [6.26, 2.62, 8.13], [2.93, 11.26, 3.18], [12.48, 6.06, 1.86], [8.08, 5.24, 11.74], [8.99, 6.46, 3.46], [10.57, 2.89, 1.47], [10.92, 4.8, 9.58], [8.62, 0.33, 8.12], [12.28, 7.88, 12.48], [5.95, 6.07, 1.06], [0.8, 2.84, 12.74], [0.57, 5.57, 10.23], [1.84, 9.01, 10.82], [8.51, 8.37, 0.26], [3.16, 13.21, 12.99], [8.62, 3.66, 6.02]], "Te": [[10.28, 0.25, 3.83], [9.25, 8.08, 6.49], [8.32, 11.53, 10.88], [4.18, 0.37, 6.2], [4.24, 5.91, 10.83], [3.83, 5.52, 6.47], [10.67, 1.26, 11.76], [13.27, 13.38, 0.6], [5.63, 9.18, 8.39], [4.83, 9.69, 13.01]]}}, "density": {"method": "The volume that VASP's r²SCAN+rVV10 gave after the learned potential's quench.", "known_error": "It was about 4% under the measured density in 32 chalcogenide glasses and films.", "g_per_cm3": 4.55}, "thermal_conductivity": {"method": "Calculated by the harmonic theory of Allen and Feldman, in r²SCAN+rVV10 without spin, by our plane-wave PAW DFT code. That relaxed the cell's atoms again at its volume, to 0.003 eV/Å, and found its force constants by perturbation theory, at 300 eV and Γ. They were interpolated to 4×4×4 wavevectors. The long-ranged forces of the Born charges are left out in this cell, where the filled and empty levels at that k-point, which may be a defect's, lie within 0.5 eV, and the levels there are smeared by 0.05 eV. A mode's diffusivity sums its couplings to the others by the heat flux, and we gave that sum's delta function a Gaussian's standard deviation of 0.49 meV, which is four spacings of the lower half of the modes. The modes have Bose–Einstein statistics, and the structure is frozen at every temperature. Anharmonicity, the long free paths of sound waves, any electrons' heat and a film's interfaces are left out.", "known_error": "It usually reads low, and it failed its check on changes. For about 35 chalcogenide glasses and films at room temperature, it gave a median of about 0.75 of the measured value, and 0.6 to 1.15 for eight in ten. Most bulk selenides read about 0.7, as did Ge₂Sb₂Te₅, the best-measured film, while one laboratory's films and two Te-rich glasses mostly read high. It followed the changes among bulk Ge–Ga–Se glasses, but among like tellurides it did worse than assuming none. Other temperatures are unchecked, and many such glasses soften or crystallise below 600 K.", "at_300_k_w_per_m_k": 0.214, "along_x_y_and_z_at_300_k_w_per_m_k": [0.186, 0.22, 0.236], "by_temperature_w_per_m_k": {"100 K": 0.183, "150 K": 0.2, "200 K": 0.208, "250 K": 0.212, "300 K": 0.214, "400 K": 0.216, "500 K": 0.218, "600 K": 0.218}}, "run_times": ["r²SCAN+rVV10 relaxation, perturbation theory and Allen–Feldman sums in our DFT code (100 atoms): 581 s on 16 vCPUs (AMD EPYC)."]}